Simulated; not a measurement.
{"series": "Ions by the loss of OH from ZrF₄₋ₙ(OH)ₙ, in the gas", "what_changes": "the number of F ligands that OH replaces, n", "about": "These values are gathered from the members' own records, and the series may have further members that aren't given here. A pair of members is compared in the methods that have both. The methods disagree on it if two put it in opposite orders, each by more than any stated margin, and it's otherwise too close to tell if one is within that margin. Signs are counted likewise. A percentage is null where the mean size is within the margin. Agreement between methods doesn't show that they're right.", "quantities": [{"quantity": "the threshold at 0 K of dissociative attachment, with the electron on what is lost, in eV", "methods_and_checks": ["A threshold is the least energy that an electron has to bring for the parts at rest, with no barrier or resonance calculated, and a negative one means that the step gives out energy. Single points in PySCF, in a triple-zeta basis with diffuse functions (quadruple zeta for CCSD(T)), on ωB97X-D3(BJ) structures, with a shared spin–orbit shift and, unless the value is vertical, zero-point energy. A member may never have been made. Each ion has the lowest form that any start reached. Other isomers weren't searched for, and may lie lower. Thresholds of attachment aren't checked against measurements."], "members": [{"member": "e⁻ + ZrF3(OH) → ZrF3 + OH⁻", "ωB97M-V": 3.83, "PBE0-D3(BJ)": 3.81, "r²SCAN-D4": 3.8, "B2GP-PLYP-D3(BJ)": 3.82, "CCSD(T)": 3.81}, {"member": "e⁻ + ZrF2(OH)2 → ZrF2(OH) + OH⁻", "ωB97M-V": 3.78, "PBE0-D3(BJ)": 3.76, "r²SCAN-D4": 3.75, "B2GP-PLYP-D3(BJ)": 3.77, "CCSD(T)": 3.76}, {"member": "e⁻ + ZrF(OH)3 → ZrF(OH)2 + OH⁻", "ωB97M-V": 3.73, "PBE0-D3(BJ)": 3.7, "r²SCAN-D4": 3.69, "B2GP-PLYP-D3(BJ)": 3.72, "CCSD(T)": 3.7}, {"member": "e⁻ + Zr(OH)4 → Zr(OH)3 + OH⁻", "ωB97M-V": 3.68, "PBE0-D3(BJ)": 3.65, "r²SCAN-D4": 3.63, "B2GP-PLYP-D3(BJ)": 3.66, "CCSD(T)": 3.64}], "agreement": {"margin": 0.05, "all methods": {"on_each_member's_sign": {"agree": 4, "disagree": 0}, "on_each_pair's_order": {"agree": 3, "disagree": 0, "too_close_to_tell": 3}}, "PBE0-D3(BJ) against ωB97M-V": {"on_each_member's_sign": {"agree": 4, "disagree": 0}, "on_each_pair's_order": {"agree": 3, "disagree": 0, "too_close_to_tell": 3}, "mean_difference": -0.025, "mean_absolute_difference_as_percent_of_the_mean_size": 0.7, "mean_absolute_difference_in_changes_between_members_as_percent_of_their_mean_size": 8.0}, "r²SCAN-D4 against ωB97M-V": {"on_each_member's_sign": {"agree": 4, "disagree": 0}, "on_each_pair's_order": {"agree": 3, "disagree": 0, "too_close_to_tell": 3}, "mean_difference": -0.0375, "mean_absolute_difference_as_percent_of_the_mean_size": 1.0, "mean_absolute_difference_in_changes_between_members_as_percent_of_their_mean_size": 14.0}, "B2GP-PLYP-D3(BJ) against ωB97M-V": {"on_each_member's_sign": {"agree": 4, "disagree": 0}, "on_each_pair's_order": {"agree": 3, "disagree": 0, "too_close_to_tell": 3}, "mean_difference": -0.0125, "mean_absolute_difference_as_percent_of_the_mean_size": 0.3, "mean_absolute_difference_in_changes_between_members_as_percent_of_their_mean_size": 6.0}, "CCSD(T) against ωB97M-V": {"on_each_member's_sign": {"agree": 4, "disagree": 0}, "on_each_pair's_order": {"agree": 3, "disagree": 0, "too_close_to_tell": 3}, "mean_difference": -0.0275, "mean_absolute_difference_as_percent_of_the_mean_size": 0.7, "mean_absolute_difference_in_changes_between_members_as_percent_of_their_mean_size": 14.0}}}, {"quantity": "the threshold at 0 K of dissociative ionisation, in eV", "methods_and_checks": ["A threshold is the least energy that an electron has to bring for the parts at rest, with no barrier or resonance calculated, and a negative one means that the step gives out energy. Single points in PySCF, in a triple-zeta basis with diffuse functions (quadruple zeta for CCSD(T)), on ωB97X-D3(BJ) structures, with a shared spin–orbit shift and, unless the value is vertical, zero-point energy. A member may never have been made. Each ion has the lowest form that any start reached. Other isomers weren't searched for, and may lie lower. The check that follows covers only the members that are marked as within it. On 16 measured thresholds of dissociative ionisation (of halomethanes, three hydrides and three carbonyls), ωB97M-V is off by a mean of 0.25 eV (2.1%), which passes the limit of 3% that was set beforehand, as do its trends."], "members": [{"member": "e⁻ + ZrF3(OH) → ZrF3⁺ + OH + 2 e⁻", "ωB97M-V": 13.42, "PBE0-D3(BJ)": 13.3, "r²SCAN-D4": 13.27, "B2GP-PLYP-D3(BJ)": 13.5, "CCSD(T)": 13.53}, {"member": "e⁻ + ZrF2(OH)2 → ZrF2(OH)⁺ + OH + 2 e⁻", "ωB97M-V": 12.79, "PBE0-D3(BJ)": 12.66, "r²SCAN-D4": 12.65, "B2GP-PLYP-D3(BJ)": 12.86, "CCSD(T)": 12.9}, {"member": "e⁻ + ZrF(OH)3 → ZrF(OH)2⁺ + OH + 2 e⁻", "ωB97M-V": 12.23, "PBE0-D3(BJ)": 12.08, "r²SCAN-D4": 12.08, "B2GP-PLYP-D3(BJ)": 12.28, "CCSD(T)": 12.34}, {"member": "e⁻ + Zr(OH)4 → Zr(OH)3⁺ + OH + 2 e⁻", "ωB97M-V": 11.71, "PBE0-D3(BJ)": 11.55, "r²SCAN-D4": 11.57, "B2GP-PLYP-D3(BJ)": 11.75, "CCSD(T)": 11.81}], "agreement": {"margin": 0.05, "all methods": {"on_each_member's_sign": {"agree": 4, "disagree": 0}, "on_each_pair's_order": {"agree": 6, "disagree": 0}}, "PBE0-D3(BJ) against ωB97M-V": {"on_each_member's_sign": {"agree": 4, "disagree": 0}, "on_each_pair's_order": {"agree": 6, "disagree": 0}, "mean_difference": -0.14, "mean_absolute_difference_as_percent_of_the_mean_size": 1.1, "mean_absolute_difference_in_changes_between_members_as_percent_of_their_mean_size": 2.5}, "r²SCAN-D4 against ωB97M-V": {"on_each_member's_sign": {"agree": 4, "disagree": 0}, "on_each_pair's_order": {"agree": 6, "disagree": 0}, "mean_difference": -0.145, "mean_absolute_difference_as_percent_of_the_mean_size": 1.2, "mean_absolute_difference_in_changes_between_members_as_percent_of_their_mean_size": 0.7}, "B2GP-PLYP-D3(BJ) against ωB97M-V": {"on_each_member's_sign": {"agree": 4, "disagree": 0}, "on_each_pair's_order": {"agree": 6, "disagree": 0}, "mean_difference": 0.06, "mean_absolute_difference_as_percent_of_the_mean_size": 0.5, "mean_absolute_difference_in_changes_between_members_as_percent_of_their_mean_size": 2.5}, "CCSD(T) against ωB97M-V": {"on_each_member's_sign": {"agree": 4, "disagree": 0}, "on_each_pair's_order": {"agree": 6, "disagree": 0}, "mean_difference": 0.107, "mean_absolute_difference_as_percent_of_the_mean_size": 0.9, "mean_absolute_difference_in_changes_between_members_as_percent_of_their_mean_size": 0.5}}}, {"quantity": "the threshold at 0 K of dissociative attachment, with the electron on what remains, in eV", "methods_and_checks": ["A threshold is the least energy that an electron has to bring for the parts at rest, with no barrier or resonance calculated, and a negative one means that the step gives out energy. Single points in PySCF, in a triple-zeta basis with diffuse functions (quadruple zeta for CCSD(T)), on ωB97X-D3(BJ) structures, with a shared spin–orbit shift and, unless the value is vertical, zero-point energy. A member may never have been made. Each ion has the lowest form that any start reached. Other isomers weren't searched for, and may lie lower. Thresholds of attachment aren't checked against measurements."], "members": [{"member": "e⁻ + ZrF3(OH) → ZrF3⁻ + OH", "ωB97M-V": 4.52, "PBE0-D3(BJ)": 4.49, "r²SCAN-D4": 4.59, "B2GP-PLYP-D3(BJ)": 4.54, "CCSD(T)": 4.47}, {"member": "e⁻ + ZrF2(OH)2 → ZrF2(OH)⁻ + OH", "ωB97M-V": 4.76, "PBE0-D3(BJ)": 4.69, "r²SCAN-D4": 4.76, "B2GP-PLYP-D3(BJ)": 4.76, "CCSD(T)": 4.69}, {"member": "e⁻ + ZrF(OH)3 → ZrF(OH)2⁻ + OH", "ωB97M-V": 4.98, "PBE0-D3(BJ)": 4.87, "r²SCAN-D4": 4.93, "B2GP-PLYP-D3(BJ)": 4.95, "CCSD(T)": 4.87}, {"member": "e⁻ + Zr(OH)4 → Zr(OH)3⁻ + OH", "ωB97M-V": 5.16, "PBE0-D3(BJ)": 5.01, "r²SCAN-D4": 5.06, "B2GP-PLYP-D3(BJ)": 5.12, "CCSD(T)": 5.04}], "agreement": {"margin": 0.05, "all methods": {"on_each_member's_sign": {"agree": 4, "disagree": 0}, "on_each_pair's_order": {"agree": 6, "disagree": 0}}, "PBE0-D3(BJ) against ωB97M-V": {"on_each_member's_sign": {"agree": 4, "disagree": 0}, "on_each_pair's_order": {"agree": 6, "disagree": 0}, "mean_difference": -0.09, "mean_absolute_difference_as_percent_of_the_mean_size": 1.9, "mean_absolute_difference_in_changes_between_members_as_percent_of_their_mean_size": 18.7}, "r²SCAN-D4 against ωB97M-V": {"on_each_member's_sign": {"agree": 4, "disagree": 0}, "on_each_pair's_order": {"agree": 6, "disagree": 0}, "mean_difference": -0.02, "mean_absolute_difference_as_percent_of_the_mean_size": 1.1, "mean_absolute_difference_in_changes_between_members_as_percent_of_their_mean_size": 26.2}, "B2GP-PLYP-D3(BJ) against ωB97M-V": {"on_each_member's_sign": {"agree": 4, "disagree": 0}, "on_each_pair's_order": {"agree": 6, "disagree": 0}, "mean_difference": -0.0125, "mean_absolute_difference_as_percent_of_the_mean_size": 0.5, "mean_absolute_difference_in_changes_between_members_as_percent_of_their_mean_size": 9.8}, "CCSD(T) against ωB97M-V": {"on_each_member's_sign": {"agree": 4, "disagree": 0}, "on_each_pair's_order": {"agree": 6, "disagree": 0}, "mean_difference": -0.0875, "mean_absolute_difference_as_percent_of_the_mean_size": 1.8, "mean_absolute_difference_in_changes_between_members_as_percent_of_their_mean_size": 11.7}}}]}